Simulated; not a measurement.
{"formula": "CaGa2Si2", "space_group": "P-3m1", "property": "relaxed structure and formation energy", "method": {"name": "r²SCAN", "program": "dft", "known_error": "On alloys and other crystals with few anions or none in our tests, it missed measured formation enthalpies by 0.05 eV per atom and volumes by 1.5% on average. Its competing phases and elements may have used any of our builds. Put on one zero, their energies agreed within 0.13 meV per atom in nine of ten, but about one magnetic run in fifty ended in another state."}, "notes": ["A learned potential took the relaxation's first steps, and DFT finished it. No distortion of lower symmetry was looked for, except any that an order of spins or orbitals brings, so the crystal may be unstable against one.", "The hull is built from a list of measured and predicted phases of these elements, in the same method. Most of those were relaxed by a learned potential and then loosely by DFT, which in a few left the potential's cell as it was.", "The states at the Fermi level are averaged over about 0.1 eV.", "The formation energy is relative to fcc Ca, α-Ga and diamond Si.", "Our list of phases has no other structure of this formula, so none was compared."], "values": {"formation_energy_eV_per_atom": -0.264, "energy_above_hull_meV_per_atom": 97, "cohesive_energy_eV_per_atom": 3.68, "band_gap_eV": 0.0, "states_at_fermi_level_per_eV_per_atom": 0.15, "unenhanced_sommerfeld_coefficient_mJ_per_K2_per_mol_of_atoms": 0.36, "density_g_per_cm3": 3.74, "volume_Å3_per_atom": 20.91, "magnetic_order": "none", "dimensions_of_bonding": 3, "is_polar": false, "nearest_neighbours_Å": {"Ga–Si": 2.46, "Ca–Si": 3.05}, "neighbours": {"Ca": "6 Si at 3.05 Å and 6 Ga at 3.49 Å", "Ga": "4 Si (3 at 2.46 and 1 at 2.66 Å), 3 Ga at 3.12 Å and 3 Ca at 3.49 Å", "Si": "4 Ga (3 at 2.46 and 1 at 2.66 Å) and 3 Ca at 3.05 Å"}, "lowest_mixture_of_other_formulas": [{"formula": "Ca3Ga4Si2", "space_group": "C2/m", "share_of_atoms": 0.45, "formation_energy_eV_per_atom": -0.568, "structure_is_from": "Alexandria"}, {"formula": "Si", "share_of_atoms": 0.3}, {"formula": "CaGa4", "space_group": "I4/mmm", "share_of_atoms": 0.25, "formation_energy_eV_per_atom": -0.422, "structure_is_from": "the Materials Project"}], "energy_above_that_mixture_meV_per_atom": 97}, "structure": {"cell": {"a": 4.118, "c": 7.122}, "sites": [["Ca", "1a", 0, 0, 0], ["Ga", "2d", "1/3", "2/3", 0.358], ["Si", "2d", "1/3", "2/3", 0.7317]], "relaxed_in": "r²SCAN", "before_relaxation": {"source": "a calculated one from the Alexandria database", "space_group": "P-3m1", "cell": {"a": 4.164, "c": 7.088}, "sites": [["Ca", "1a", 0, 0, 0], ["Ga", "2d", "1/3", "2/3", 0.3574], ["Si", "2d", "1/3", "2/3", 0.7339]]}}, "notes_on_the_results": {"notes": ["The relaxed crystal is itself among the listed phases, one built by analogy with a form of CaAl₂Si₂.", "No moments survive from a start with parallel spins.", "Its electrons could fill whole bands, but these overlap the next by at least 0.75 eV."]}, "run_times": {"relaxation_and_ground_state": ["The learned potential PET-MAD, first guess at the structure, which DFT may not use (5 atoms): 16 s on 4 vCPUs (AMD EPYC).", "r²SCAN single point, 4 runs (5 atoms): from 6 s (144 k-points, spin-polarised) to 8 s (375 k-points, spin-polarised, light settings) on 4 vCPUs, summing to 28 s.", "r²SCAN relaxation (5 atoms, 450 k-points, 5 steps): 10 s on 4 vCPUs (Intel Xeon).", "r²SCAN relaxation (5 atoms, 1,029 k-points, 3 steps): 4 s on 16 vCPUs (AMD EPYC).", "r²SCAN single point with band energies, 3 runs (5 atoms, 450 k-points): from 9 s (bands at 18 k-points) to 17 s (bands at 238 k-points) on 4 vCPUs (Intel Xeon), summing to 35 s.", "r²SCAN single point with band energies (5 atoms, 450 k-points, bands at 848 k-points): 12 s on 16 vCPUs (Intel Xeon).", "Together these used 10 vCPU-minutes."]}}